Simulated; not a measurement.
{"formula": "NiPtCu", "space_group": "P4/nmm", "property": "electric field gradients and quadrupole couplings", "method": {"name": "r²SCAN", "program": "our DFT code", "known_error": "These runs use our DFT code's usual PAW data, as the ground state did."}, "notes": ["The gradients are for atoms at rest. Vzz is the tensor's principal value of largest size. A coupling is the size of eQVzz/h, for the isotope's tabulated quadrupole moment Q (Stone, IAEA, INDC(NDS)-0833, 2021).", "Spin–orbit coupling is left out, which can move the gradients at and beside Pt. In our tests it moved some heavy elements' by next to nothing, and Bi's in Bi₂Se₃ by over half.", "We haven't compared a gradient at Pt with measurement, so the known error doesn't cover it.", "The gradients are those of the magnetic state, whose order, uneven filling of the orbitals or slight distortion can give a site a gradient or an asymmetry that the structure's symmetry forbids. Where it makes a site's atoms differ, the largest is given. An NQR line leaves out the hyperfine field of that order, which would split it.", "The remaining notes are on the crystal's structure and ground state.", "r²SCAN can give a metal moments that are too large, or that the real one lacks, and can choose the wrong order."], "caution": "Some of these results are doubtful; see the notes after them.", "values": {"sites": {"Ni": {"Vzz_1e21_V_per_m2": 0.95, "asymmetry": 0.0, "isotope": "61Ni", "quadrupole_coupling_size_MHz": 3.71, "highest_NQR_line_MHz": 1.86}, "Pt": {"Vzz_1e21_V_per_m2": 7.11, "asymmetry": 0.0, "Vzz_axis": "along c"}, "Cu": {"Vzz_1e21_V_per_m2": -0.01}}}, "structure": {"origin_choice": 2, "cell": {"a": 2.712, "c": 10.23}, "sites": [["Ni", "2c", 0.25, 0.25, 0.0725], ["Pt", "2c", 0.25, 0.25, 0.7548], ["Cu", "2c", 0.25, 0.25, 0.4223]], "relaxed_in": "r²SCAN", "starting_structure": "a calculated one from the Alexandria database"}, "ground_state": {"method": "r²SCAN", "program": "our DFT code", "energy_above_hull_meV_per_atom": 44, "magnetic_order": "ferromagnetic", "kind_of_order_is_decided_in_this_method": false}, "notes_on_the_results": {"notes": ["By Löwdin's projections in our DFT code, Pt's d orbitals hold 9.10 electrons, and dxy + dx²−y² − (dxz + dyz)/2 − dz² is −0.09, with z along the axis of Vzz. These counts move charge from anions to cations, so they compare only between sites with like neighbours, and to about 0.03 electron. A positive imbalance makes Vzz more positive, but uneven p orbitals, which aren't counted, often outweigh it.", "The gradient at Pt is what is left of large parts that cancel.", "The gradient at Ni is less sure than the known error says. In our repeats of gradients over 0.3 × 10²¹ V/m² that passed our other checks, our DFT code's and VASP's sizes differed by over a quarter at 17 of 48 sites of Ni, against 4% of the sites of most other elements.", "At Ni and Cu, a coarser mesh of k-points may change the gradient by up to a quarter, or by 0.04 × 10²¹ V/m² where it is small.", "At Cu the asymmetry comes out as 0.00, and 63Cu's coupling and highest NQR line as 0.074 and 0.037 MHz. Only Vzz is given as a value, and it shows only that the gradient is near zero, since in a metal so small a one may be mostly the k-mesh's noise.", "The remaining notes are on the crystal's structure and ground state.", "The magnetic order is undecided, since the lowest states are too close to rank with confidence."]}, "run_times": {"this_property": ["Our DFT code, r²SCAN single point with electric field gradients (6 atoms, 5,292 k-points, spin-polarised): 41 s on 16 vCPUs (Intel Xeon).", "Our DFT code, r²SCAN single point with electric field gradients on a coarser k-mesh as a check (6 atoms, 2,592 k-points, spin-polarised): 2.1 min on 4 vCPUs (Intel Xeon).", "Our DFT code, r²SCAN single point (6 atoms, 1,296 k-points, spin-polarised): 73 s on 4 vCPUs (AMD EPYC).", "Together these used 24 vCPU-minutes."]}}